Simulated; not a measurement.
{"film": "amorphous Ga–Zn oxide (Ga:Zn = 1:1)", "defect": "one H in an oxygen vacancy", "method": "Plane-wave PAW DFT in VASP 6.6.1, with the potentials In_d, Ga_d_GW, Zn, O and H, at 450 eV, in a periodic amorphous cell of about 72 metal atoms, made self-consistent at the one k-point (¼, ¼, ¼). Each run begins with a rough one in PBEsol, which in a charged cell gives a BRMIX warning, as it starts from neutral atoms. Every run is a single point at a structure that r²SCAN relaxed in our DFT code, in a cell that a learned potential had quenched. A defect's structure is a minimum from a search about one site. It needn't be the lowest there, nor its charge the stable one. The cell has one defect for about 100 O, and a uniform background cancels any charge. Its O are matched to the perfect film's by the least movement, which also names any vacant site, and a distance from the defect is from the nearest of that site and its H. r²SCAN and LAK are meta-GGAs, and HSE06 is a screened hybrid. A hyperfine coupling, as ESR or ENDOR sees it, is between the cell's one unpaired electron and a nucleus, with the atoms at rest, scalar relativity and no spin–orbit coupling. It has an isotropic (Fermi contact) part and a dipolar one, and its principal values include both. The core's polarisation is included for O, and left out for the metals. The nuclear g-factors are 5.586 for ¹H, −0.758 for ¹⁷O, 1.231 for ¹¹⁵In, 1.344 for ⁶⁹Ga and 0.350 for ⁶⁷Zn, from PySCF's table. An atom's spin is that within its own sphere, so the atoms' spins add up to less than one, and H's small sphere holds only about 37% of a neutral H atom's. The spread is the share of the atoms over which the spin lies, by the participation ratio of their spins' sizes. The pattern's standard deviation is that in field of all the ESR lines together, resolved splittings included, from the couplings of all the cell's In, Ga and H, taken as those isotopes, over all directions, at a g of 2 and in a much greater field. It isn't one line's width, and where one nucleus gives most of it, ESR may see separate lines. In, Ga and Zn count as bonded to O within 2.65, 2.35 and 2.5 Å, and to H within 2.45, 2.2 and 2.25, and H to O within 1.3.", "film's_making": "The film is modelled by 8 cubic, periodic and stoichiometric cells of 162 atoms, with no surface and no hydrogen of their own. A learned potential cooled each from a melt, at 10 K/ps from 1,900 to 700 K, at no pressure. r²SCAN relaxed the cells to zero pressure, though a cube keeps a shear stress of about 1 GPa, and aged them: it put a vacancy (neutral, and +2) or a proton at each O, or a hydride beside each metal atom, relaxed, undid that and relaxed again, and kept any form that was over 0.04 eV lower with no O–O or metal–metal bond. A wider search can still find lower ones. A sputtered or ALD film isn't made so, and its structure may differ.", "known_errors": "Such a form is almost never the stable one, and many sites have none. Of about 2,100, 99% lay over the mean of the two neighbouring charges in HSE06, and a neutral H atom by 1.7 to 3.2 eV. In eight small radicals in r²SCAN, each element's largest principal values were on average within 3% of those of PySCF with all electrons. In another, whose spin lies in a p orbital of O, r²SCAN's isotropic part there was 50% too large, and HSE06's 4%. At a Zn with spin in its d shell, the core's term that is left out can exceed the isotropic coupling. In six defects' cells in r²SCAN, four k-points moved the largest isotropic coupling by at most 3%, though in three the gap closed, so a larger cell, which wasn't tried, might not hold the electron so. LAK's and HSE06's values are at r²SCAN's structure, and would differ at their own. No second code has repeated a film.", "lab_check": "Against the largest principal values at ten nuclei, of interstitial Zn in ZnSe, H in CaF₂, muonium in MgO and the radicals ZnH, GaO and InO, HSE06's median miss was 5%, with eight within 30%, which passes our bars of 15% and three quarters. r²SCAN's was 5%, and LAK's 6%. But the only Ga and In among them, in GaO and InO, were 46 and 68% too small in HSE06, 30 and 44% in r²SCAN, and 10 and 12% in LAK. We found no measured coupling of a vacancy, or in a film.", "series": "Hyperfine couplings: single H atoms in oxygen vacancies in amorphous Ga–Zn oxide (Ga:Zn = 1:1)", "cell": {"name": "cell 1, site 110", "atoms_with_no_defect": "Ga36 Zn36 O90", "side_Å": 12.61, "film's_density_g/cm³": 5.17}, "charge": "0", "hydrogen_is": "H on metal", "metals_about_the_vacant_site_in_the_perfect_film": "GaZn3", "atoms_within_4_Å_of_the_defect_or_described_below,_by_their_numbers_in_this_cell,_xyz_in_Å": "the vacant site: -1.37 0.24 -0.60; H 161: 0.00 0.00 0.00; Zn 57: -1.01 0.83 0.97; Zn 52: 0.25 -0.30 -1.59; Ga 12: -2.41 2.18 -0.68; O 136: -3.42 -0.74 0.30; Zn 40: -3.34 -1.46 -1.47; O 123: 2.11 0.09 -1.77; O 80: 0.36 1.96 1.99; O 149: -0.14 -2.18 -1.78; O 94: -1.27 -2.41 1.06; O 155: -0.42 0.16 -3.39; Zn 44: 1.88 0.72 2.21; Zn 58: 0.62 -2.49 1.53; O 75: -0.88 3.20 -0.22; O 92: -2.20 2.53 -2.49; O 153: 1.15 -0.95 2.73; O 97: -1.91 0.14 2.54; Ga 16: -2.66 -1.48 1.85; O 127: -3.37 -0.53 -3.12; O 142: 2.11 -2.56 0.27; Ga 10: -4.73 0.50 -0.05; O 73: -4.19 2.18 -0.40; Zn 68: 2.51 1.88 -1.43; Zn 62: 2.90 -1.53 -1.23; Ga 28: -0.99 -3.33 -0.59; Ga 1: 0.61 3.43 0.88; Ga 32: -1.89 -0.67 -4.15; Zn 51: -0.46 3.58 -2.15; O 119: -2.77 -3.29 -1.28; Zn 55: -0.47 -0.63 3.82; O 121: 2.19 3.34 -0.16; O 101: 3.61 1.04 1.36; Ga 26: -3.63 2.50 -3.62", "electrons": "one more than O²⁻, OH⁻, H⁻ and H₂ need", "spin's_spread": {"r²SCAN": 0.04, "LAK": 0.039, "HSE06": 0.036}, "atom_with_the_most_spin_in_its_sphere": {"r²SCAN": "Ga 12", "LAK": "Ga 12", "HSE06": "Ga 12"}, "nuclei,_which_are_any_H_and_the_atoms_with_the_most_spin_or_contact_density": [{"nucleus": "¹H of atom 161", "neighbours_(and_how_many_O_each_metal_has)": "Zn at 1.63 Å (2 O), Zn at 1.64 Å (3 O); nearest O at 2.76 and 2.82 Å", "spin_in_s,_p_and_d": {"r²SCAN": "0.029 0.000 0.000", "LAK": "0.028 0.000 0.000", "HSE06": "0.027 0.000 0.000"}, "isotropic_coupling_MHz": {"r²SCAN": 114, "LAK": 110, "HSE06": 104}, "principal_values_MHz": {"r²SCAN": [112, 113, 118], "LAK": [107, 108, 114], "HSE06": [101, 102, 109]}}, {"nucleus": "⁶⁹Ga of atom 12", "neighbours": "O at 1.81, 1.86 and 1.89 Å; nearest metal Zn at 2.54 Å", "from_the_defect_Å": 2.2, "in_the_perfect_film": "O at 1.78, 1.85, 1.85 and 1.89 Å; nearest metal Zn at 2.76 Å", "moved_from_there_Å": 0.35, "spin_in_s,_p_and_d": {"r²SCAN": "0.076 0.088 0.022", "LAK": "0.079 0.090 0.020", "HSE06": "0.080 0.093 0.024"}, "isotropic_coupling_MHz": {"r²SCAN": 1463, "LAK": 1511, "HSE06": 1517}, "principal_values_MHz": {"r²SCAN": [1396, 1406, 1587], "LAK": [1439, 1447, 1646], "HSE06": [1447, 1455, 1649]}}, {"nucleus": "¹⁷O of atom 75", "neighbours_(and_how_many_O_each_metal_has)": "Ga at 1.87 Å (4 O), Ga at 1.89 Å (3 O), Zn at 2.01 Å (5 O)", "from_the_defect_Å": 3.03, "in_the_perfect_film": "Ga at 1.85 Å (4 O), Ga at 1.85 Å (4 O), Zn at 1.99 Å (5 O)", "moved_from_there_Å": 0.17, "spin_in_s,_p_and_d": {"r²SCAN": "0.011 0.115 0.000", "LAK": "0.011 0.118 0.000", "HSE06": "0.012 0.114 0.000"}, "isotropic_coupling_MHz": {"r²SCAN": -102, "LAK": -105, "HSE06": -101}, "principal_values_MHz": {"r²SCAN": [-79, -79, -148], "LAK": [-83, -83, -148], "HSE06": [-77, -78, -147]}}, {"nucleus": "⁶⁷Zn of atom 57", "neighbours": "O at 1.94 and 2.05 Å; H at 1.63 Å; nearest metal Ga at 2.54 Å", "from_the_defect_Å": 1.63, "in_the_perfect_film": "O at 1.94, 1.97, 2.01 and 2.03 Å; nearest metal Zn at 2.79 Å", "moved_from_there_Å": 0.58, "spin_in_s,_p_and_d": {"r²SCAN": "0.034 0.062 0.013", "LAK": "0.036 0.065 0.011", "HSE06": "0.038 0.065 0.012"}, "isotropic_coupling_MHz": {"r²SCAN": 155, "LAK": 157, "HSE06": 165}, "principal_values_MHz": {"r²SCAN": [142, 144, 179], "LAK": [143, 146, 182], "HSE06": [152, 154, 190]}}, {"nucleus": "¹⁷O of atom 73", "neighbours_(and_how_many_O_each_metal_has)": "Ga at 1.80 Å (4 O), Ga at 1.81 Å (3 O)", "from_the_defect_Å": 3.43, "in_the_perfect_film": "Ga at 1.78 Å (4 O), Ga at 1.78 Å (4 O)", "moved_from_there_Å": 0.58, "spin_in_s,_p_and_d": {"r²SCAN": "0.004 0.097 0.000", "LAK": "0.004 0.100 0.000", "HSE06": "0.004 0.095 0.000"}, "isotropic_coupling_MHz": {"r²SCAN": -35.4, "HSE06": -29.8}, "principal_values_MHz": {"r²SCAN": [-15.5, -16.2, -74.7], "LAK": [-19.9, -20.0, -75.3], "HSE06": [-9.7, -10.9, -68.9]}}, {"nucleus": "⁶⁹Ga of atom 10", "neighbours": "O at 1.80, 1.84, 1.84 and 1.85 Å; nearest metal Zn at 2.79 Å", "from_the_defect_Å": 3.42, "in_the_perfect_film": "O at 1.78, 1.85, 1.85 and 1.85 Å; nearest metal Zn at 2.88 Å", "moved_from_there_Å": 0.2, "spin_in_s,_p_and_d": {"r²SCAN": "-0.002 -0.003 0.000", "LAK": "-0.002 -0.004 -0.001", "HSE06": "-0.002 -0.003 0.000"}, "isotropic_coupling_MHz": {"r²SCAN": -32.6, "LAK": -38.8, "HSE06": -34.6}, "principal_values_MHz": {"r²SCAN": [-31.8, -32.4, -33.6], "LAK": [-37.8, -38.3, -40.3], "HSE06": [-33.9, -34.2, -35.6]}}, {"nucleus": "⁶⁹Ga of atom 26", "neighbours": "O at 1.83, 1.87, 1.89 and 1.91 Å; nearest metal Ga at 3.08 Å", "from_the_defect_Å": 4.4, "in_the_perfect_film": "O at 1.82, 1.86, 1.89 and 1.89 Å; nearest metal Ga at 3.05 Å", "moved_from_there_Å": 0.05, "spin_in_s,_p_and_d": {"r²SCAN": "0.002 0.001 0.000", "LAK": "0.001 0.001 0.000", "HSE06": "0.001 0.001 0.000"}, "isotropic_coupling_MHz": {"r²SCAN": 35.5, "LAK": 27.9, "HSE06": 26.5}, "principal_values_MHz": {"r²SCAN": [34.6, 34.9, 37.0], "LAK": [27.0, 27.3, 29.5], "HSE06": [25.6, 25.9, 27.9]}}], "ESR_pattern's_standard_deviation_mT": {"whole": {"r²SCAN": 58.6, "LAK": 60.5, "HSE06": 60.8}, "without_the_nucleus_that_adds_most": {"r²SCAN": 2.9, "LAK": 2.8, "HSE06": 2.6}}, "run_times": ["r²SCAN single point with spin, and hyperfine couplings, in VASP (162 atoms): 1,128 s on 16 vCPUs (Intel Xeon).", "LAK single point with spin, and hyperfine couplings, in VASP (162 atoms): 1,015 s on 16 vCPUs (Intel Xeon).", "HSE06 single point with spin, and hyperfine couplings, in VASP (162 atoms): 3,162 s on 32 vCPUs (AMD EPYC)."]}